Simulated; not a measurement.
{"formula": "BaGd2O4", "space_group": "Fd-3m", "property": "phonon spectrum", "method": {"name": "harmonic phonons by finite displacements in r²SCAN", "program": "The DFT code for the forces and phonopy 4.13 for the interpolation, with our own scripts for the force constants and sums", "known_error": "In our tests of r²SCAN on magnetic insulators, mostly with a U, the highest optical frequency at Γ, without any longitudinal shift, was typically 1% from the measured one and at worst 35% (17 crystals), and the entropy, which lacks the spins' part, up to 22% too low (4)."}, "notes": ["The force constants are from frozen waves at 4 distinct wavevectors, on a superlattice that is at least 14 Å across.", "Its magnetic state has less symmetry than its space group, as has any distortion that comes with it, which can split modes, and where it makes two kinds of one named point, the softer is listed.", "The LO–TO splitting is from Born charges and ε∞ found by perturbation theory with PBEsol, on the crystal as relaxed in PBEsol, so the longitudinal modes and the highest frequency are less sure than the rest.", "The sums over the modes are given whether or not the crystal survives to each temperature, and leave out anharmonicity, thermal expansion and the spins' part.", "An instability between the calculated wavevectors could be missed, as could a weak one to a uniform strain.", "The Debye temperature is that of a Debye spectrum with the same mean frequency, and can lie far from the usual one, which rests on the sound waves.", "The dispersion's lines are in the reciprocal axes of the conventional cell, and run from Γ up to the wave that doubles the primitive cell. A point with * is interpolated, which is least sure for the lowest branches, and can make a real mode imaginary. At ζ = 0 the longitudinal modes have their shift for that direction. The moments make some equivalent directions unlike. Each line is only one of those, and its indices don't say which.", "The remaining notes are on the crystal's structure and ground state.", "The gap in r²SCAN is typically 20 to 30% too narrow, by our tests.", "r²SCAN can choose the wrong magnetic order, or give one to a crystal that really has none."], "caution": "The crystal's structure or ground state is in some doubt; see the notes after the results.", "structure": {"origin_choice": 2, "cell": {"a": 10.088}, "sites": [["Ba", "8a", 0.125, 0.125, 0.125], ["Gd", "16d", 0.5, 0.5, 0.5], ["O", "32e", 0.2698, 0.2698, 0.2698]], "relaxed_in": "r²SCAN", "starting_structure": "a calculated one from the Open Quantum Materials Database"}, "values": {"has_imaginary_modes": false, "highest_frequency_cm-1": 545, "optical_frequencies_at_gamma_cm-1": [79, 79, 79, 99, 99, 99, 108, 108, 108, 132, 132, 178, 178, 178, 237, 237, 238, 238, 238, 238, 238, 298, 298, 298, 329, 329, 346, 346, 366, 366, 366, 368, 368, 368, 482, 486, 486, 486, 545], "frequencies_at_zone_boundary_cm-1": {"L": [45, 45, 71, 71, 76, 90, 98, 98, 116, 122, 122, 134, 140, 140, 162, 172, 172, 214, 226, 228, 228, 272, 272, 289, 289, 305, 319, 319, 331, 331, 345, 376, 376, 378, 378, 402, 474, 480, 480, 492, 509, 535], "X": [55, 55, 70, 70, 96, 96, 102, 102, 114, 114, 135, 135, 140, 140, 158, 158, 192, 192, 217, 217, 282, 282, 282, 282, 292, 292, 317, 317, 328, 328, 366, 366, 380, 380, 393, 393, 476, 476, 483, 483, 516, 516]}, "dispersion_cm-1": {"(ζ, 0, 0)": {"ζ = 0": [0, 0, 0, 79, 79, 79, 99, 99, 99, 109, 109, 109, 132, 132, 178, 178, 195, 237, 237, 238, 238, 238, 238, 298, 298, 298, 324, 329, 329, 346, 346, 366, 366, 368, 368, 368, 482, 486, 486, 486, 503, 545], "ζ = 1/2*": [41, 41, 74, 74, 74, 92, 95, 102, 102, 108, 114, 114, 127, 146, 175, 175, 187, 220, 225, 225, 252, 259, 259, 295, 297, 297, 324, 325, 325, 342, 348, 366, 366, 374, 374, 390, 478, 482, 482, 498, 502, 536], "ζ = 1": [55, 55, 70, 70, 96, 96, 102, 102, 114, 114, 135, 135, 140, 140, 158, 158, 192, 192, 217, 217, 282, 282, 282, 282, 292, 292, 317, 317, 328, 328, 366, 366, 380, 380, 393, 393, 476, 476, 483, 483, 516, 516]}, "(ζ, ζ, 0)": {"ζ = 0": [0, 0, 0, 79, 79, 79, 99, 99, 99, 109, 109, 109, 132, 132, 178, 178, 195, 237, 237, 238, 238, 238, 238, 298, 298, 298, 324, 329, 329, 346, 346, 366, 366, 368, 368, 368, 482, 486, 486, 486, 503, 545], "ζ = 1/2*": [41, 60, 77, 77, 84, 90, 99, 100, 104, 111, 116, 126, 136, 150, 167, 169, 179, 212, 228, 244, 246, 258, 267, 278, 297, 304, 319, 323, 325, 333, 350, 365, 376, 378, 381, 398, 477, 480, 481, 500, 500, 531], "ζ = 1": [55, 55, 70, 70, 96, 96, 102, 102, 114, 114, 135, 135, 140, 140, 158, 158, 192, 192, 217, 217, 282, 282, 282, 282, 292, 292, 317, 317, 328, 328, 366, 366, 380, 380, 393, 393, 476, 476, 483, 483, 516, 516]}, "(ζ, ζ, ζ)": {"ζ = 0": [0, 0, 0, 79, 79, 79, 99, 99, 99, 109, 109, 109, 132, 132, 178, 178, 195, 237, 237, 238, 238, 238, 238, 298, 298, 298, 324, 329, 329, 346, 346, 366, 366, 368, 368, 368, 482, 486, 486, 486, 503, 545], "ζ = 1/4*": [28, 28, 69, 77, 81, 81, 101, 101, 102, 107, 107, 115, 138, 138, 177, 177, 185, 226, 231, 232, 232, 253, 253, 294, 294, 302, 324, 324, 333, 336, 336, 371, 371, 375, 375, 384, 479, 483, 483, 491, 506, 539], "ζ = 1/2": [45, 45, 71, 71, 76, 90, 98, 98, 116, 122, 122, 134, 140, 140, 162, 172, 172, 214, 226, 228, 228, 272, 272, 289, 289, 305, 319, 319, 331, 331, 345, 376, 376, 378, 378, 402, 474, 480, 480, 492, 509, 535]}}, "density_of_states": {"bin_width_cm-1": 40, "percent_of_modes": [1, 9, 16, 9, 6, 7, 7, 10, 9, 12, 1, 5, 7, 2]}, "mean_frequency_cm-1": 256, "mean_frequency_by_element_cm-1": {"Ba": 109, "Gd": 135, "O": 353}, "debye_temperature_of_the_mean_frequency_K": 490, "widest_gap_cm-1": 72, "branch_groups": [{"branches": 26, "range_cm-1": [0, 305], "kinetic_energy_percent": {"Gd": 45, "O": 32, "Ba": 23}}, {"branches": 10, "range_cm-1": [316, 402], "kinetic_energy_percent": {"O": 98}}, {"branches": 6, "range_cm-1": [474, 545], "kinetic_energy_percent": {"O": 97}}], "zero_point_energy_meV_per_atom": 47.5, "vibrational_free_energy_meV_per_atom": {"50 K": 47, "100 K": 44, "200 K": 30, "298 K": 7, "600 K": -103, "1000 K": -307}, "vibrational_entropy_J_per_K_mol_atoms": {"50 K": 2.7, "100 K": 8.1, "200 K": 18.4, "298 K": 26.4, "600 K": 42.5, "1000 K": 54.9}, "isochoric_heat_capacity_J_per_K_mol_atoms": {"50 K": 5.1, "100 K": 11.1, "200 K": 18.5, "298 K": 21.5, "600 K": 24.0, "1000 K": 24.6}, "isochoric_specific_heat_at_298_K_J_per_g_K": 0.291, "mean_on_site_force_constant_N_per_m": {"Ba": 121, "Gd": 210, "O": 127}, "rms_displacement_along_one_axis_at_298_K_Å": {"Ba": 0.088, "Gd": 0.076, "O": 0.091}, "rms_displacement_along_one_axis_at_0_K_Å": {"Ba": 0.037, "Gd": 0.032, "O": 0.059}}, "ground_state": {"method": "r²SCAN", "program": "dft", "energy_above_hull_meV_per_atom": 28, "magnetic_order": "antiferromagnetic"}, "notes_on_the_results": {"notes": ["The optical frequencies at Γ are without the shift of the longitudinal modes, which takes none above the highest.", "The zone's boundary is listed only where a wave doubles the cell. The softest mode there has 67% of its kinetic energy on Gd, 20% on Ba and 13% on O, and moves the atoms mostly across the wavevector.", "The forces are those of its calculated antiferromagnetic order at 0 K.", "The remaining notes are on the crystal's structure and ground state.", "The crystal lies 28 meV per atom above another structure of this formula, one from the Materials Project in space group Pnma."]}, "run_times": {"this_property": ["r²SCAN single point (14 atoms, 4×4×4 k-mesh, spin-polarised): 28 s on 4 vCPUs (AMD EPYC).", "r²SCAN single point, 34 runs (spin-polarised): from 20 s (14 atoms, 4×4×4 k-mesh) to 55 s (28 atoms, 32 k-points) on 16 vCPUs (AMD EPYC), summing to 22 min.", "PBEsol single point, 2 runs (14 atoms, spin-polarised): 15 s (4×4×4 k-mesh) and 22 s (144 k-points) on 4 vCPUs (AMD EPYC).", "PBEsol relaxation (14 atoms, 4×4×4 k-mesh, spin-polarised, 5 steps): 11 s on 16 vCPUs (AMD EPYC).", "PBEsol single point with band energies (14 atoms, 144 k-points, bands at 54 k-points, spin-polarised): 17 s on 16 vCPUs (AMD EPYC).", "PBEsol single point with band energies (14 atoms, 144 k-points, bands at 8 k-points, spin-polarised): 28 s on 4 vCPUs (AMD EPYC).", "PBEsol DFPT permittivity and Born charges with their ground state (14 atoms, 75 k-points, spin-polarised): 2.1 min on 16 vCPUs (AMD EPYC).", "phonopy, phonon spectrum and thermal properties from given force constants (14 atoms): 4 s on 4 vCPUs (AMD EPYC).", "phonopy, phonon density of states from given force constants (14 atoms): 3 s on 4 vCPUs (AMD EPYC).", "phonopy, phonon dispersion from given force constants (14 atoms): 2 s on 4 vCPUs (AMD EPYC).", "Together these used 6.6 vCPU-hours."]}}